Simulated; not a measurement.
{"conductor": "Pt (fcc)", "space_group": "Fm-3m (225)", "shape": "a free-standing wire along [111]", "atoms_in_the_bare_cut's_repeat": "Pt55", "nominal_diameter_nm_at_PBEsol's_lattice": 1.25, "series": ["The wires of Pt (fcc) along [111]", "Conductors' bare wires of about 1.25 nm in diameter"], "about": "The ballistic conductance counts the channels that are open along the current, with the atoms at rest. It's the most that this perfect periodic structure could pass, with ideal contacts, and isn't a resistivity: a real line conducts far less once it's longer than a mean free path, and roughness can scatter its surface's states most.", "method": "Plane-wave PAW DFT in VASP, in PBEsol, r²SCAN and RPBE, at 450 eV, with the datasets Pt, about 11 Å of vacuum and no dipole correction. The structure is PBEsol's, and in r²SCAN and RPBE it's scaled evenly to that method's own bulk volume, without being relaxed again. The self-consistent run, which gives the work function, has a Gaussian smearing of 0.06 eV, and k-points that span 60 Å or more. In its fixed potential we took the bands and their slopes at 30 k-points in PBEsol, on a mesh that is 3 times as fine near the Fermi level. Our own script then continued each level linearly across its cell of that mesh, found the chemical potential at 300 K, and averaged the number of open channels over the electrons' energies. The bulk's values are calculated likewise, along the same direction. The nominal diameter and cross-section are those of a cylinder that holds the conductor's atoms at the bulk's mean volume for an atom. The excess energy is at 0 K, over as much of the bulk crystal as its atoms make. 1 fΩ m² is 10⁻¹⁵ Ω m², and one quantum is 77.5 µS.", "structure_found_by": "Of the round cuts of about this diameter through the crystal, we took the one that breaks the fewest bonds for its girth, by a count of bonds and not by DFT. It keeps PBEsol's bulk lattice along its axis, in the shortest repeat. PBEsol relaxed all its atoms, both as cut and from a shaken start with no symmetry. The shaken one ended no lower, to within 14 meV, so PBEsol then relaxed the other. Longer repeats and other packings weren't searched, so it needn't be the lowest form, and a real wire might reconstruct or break up. PBEsol's relaxation has 0.1 eV of smearing, and k-points that span 40 Å or more. With those it also tried a start with parallel moments and one with mixed signs. No moment of 0.1 μB stayed that lowers the cell by 3 meV, so the final runs start with no spin.", "tests": "Our sums gave free electrons' exact conductance within 1% in one, two and three dimensions, but they can miscount at a node or a small gap, usually upwards, unless the mesh there is very fine. Several metals' bulk conductances are within about 1% of those that a second code, our DFT code, gave by another method, and CoSi's and CuAl2's within 3%. A finer mesh moved most tested bulks' by at most about 1%. In six wires, of Cu, Ru, Mo, NiAl, CoSi and NbAs, a cutoff of 600 eV, 5 Å more vacuum or denser k-points in the self-consistent run moved r²SCAN's conductance by at most 1.3%, its excess energy by 0.2% and its work function by 0.09 eV (2%). Two other settings matter more. ", "lab_check": "The conductance hasn't been checked against measurements. The work functions missed our check, on 24 clean faces of ten elements, in films of 1.5 nm or more, against Derry, Kern and Worth's recommended values (as arXiv:1902.07811 quotes them). On average r²SCAN's were 0.28 eV (5.9%) off, PBEsol's 0.20 eV (4.2%) and RPBE's 0.41 eV (8.7%), mostly too low, where our mark was 5%. Their changes between faces were 38 to 43% off, against a mark of 35%, though about 89% had the right sign.", "results": {"PBEsol": {"ballistic_conductance_along": {"[111]": {"in_quanta_of_2e2_over_h": 8.67, "per_area_of_the_cross_section_per_fOhm_m2": 0.552, "the_bulk's_per_fOhm_m2": 2.11, "over_the_bulk's": 0.262, "quanta_with_the_chemical_potential_shifted_by_eV": {"-0.2": 10.6, "-0.1": 9.06, "+0.1": 7.77, "+0.2": 6.71}, "conductivity_over_the_bulk's_if_all_states_had_one_lifetime": 0.0779}}, "density_of_states_at_the_chemical_potential_per_eV_and_atom_of_the_conductor": 2.03, "the_bulk's_density_of_states": 2.0, "work_function_eV": 5.5, "excess_energy_eV_per_atom": 0.694, "excess_energy_per_nominal_surface_J_m2": 2.31}, "r²SCAN": {"lengths_scaled_by": 1.0068, "ballistic_conductance_along": {"[111]": {"in_quanta_of_2e2_over_h": 8.72, "per_area_of_the_cross_section_per_fOhm_m2": 0.547, "the_bulk's_per_fOhm_m2": 2.0, "over_the_bulk's": 0.273, "quanta_with_the_chemical_potential_shifted_by_eV": {"-0.2": 10.1, "-0.1": 8.97, "+0.1": 8.06, "+0.2": 6.52}, "conductivity_over_the_bulk's_if_all_states_had_one_lifetime": 0.104}}, "density_of_states_at_the_chemical_potential_per_eV_and_atom_of_the_conductor": 1.75, "the_bulk's_density_of_states": 1.97, "work_function_eV": 5.44, "excess_energy_eV_per_atom": 0.634, "excess_energy_per_nominal_surface_J_m2": 2.08}, "RPBE": {"lengths_scaled_by": 1.0189, "ballistic_conductance_along": {"[111]": {"in_quanta_of_2e2_over_h": 9.44, "per_area_of_the_cross_section_per_fOhm_m2": 0.578, "the_bulk's_per_fOhm_m2": 1.99, "over_the_bulk's": 0.291, "quanta_with_the_chemical_potential_shifted_by_eV": {"-0.2": 10.7, "-0.1": 9.02, "+0.1": 7.98, "+0.2": 6.95}, "conductivity_over_the_bulk's_if_all_states_had_one_lifetime": 0.11}}, "density_of_states_at_the_chemical_potential_per_eV_and_atom_of_the_conductor": 2.07, "the_bulk's_density_of_states": 2.21, "work_function_eV": 5.27, "excess_energy_eV_per_atom": 0.502, "excess_energy_per_nominal_surface_J_m2": 1.6}}, "agreement_on_the_conductance_per_area": {"[111]": {"range_across_methods_as_percent_of_their_mean": 6, "it_is": "below the bulk's in every method"}}, "inside_the_wire": {"about": "In PBEsol. The shares of the conductance along [111] weigh each state by its projections on the atoms' spheres, which favour d orbitals.", "a_bond_joins_atoms_of_the_ideal_cut_within_A": 3.32, "percent_of_the_bulk's_bonds_lost": 22, "mean_change_in_a_bond's_length_percent": -1.0, "widest_distance_across_between_nuclei_A": 11.0, "percent_of_atoms_that_lost_a_bond": 65, "percent_of_the_conductance_on_those": 61}, "structure_in_PBEsol": {"repeat_A": [[6.7847, 0.0, 0.0]], "currents'_directions": {"[111]": [1.0, 0.0, 0.0]}, "atoms_A": [["Pt", 0.0, 5.625, 9.743], ["Pt", 4.513, 6.441, 11.156], ["Pt", 2.272, 7.256, 9.743], ["Pt", 2.272, 4.809, 8.33], ["Pt", 4.513, 3.994, 9.743], ["Pt", 4.513, 6.441, 8.33], ["Pt", 2.272, 4.809, 11.156], ["Pt", 0.0, 7.973, 11.099], ["Pt", 0.0, 3.277, 8.387], ["Pt", 0.0, 5.625, 7.031], ["Pt", 0.0, 5.625, 12.454], ["Pt", 0.0, 7.973, 8.387], ["Pt", 0.0, 3.277, 11.099], ["Pt", 2.262, 7.162, 12.405], ["Pt", 4.523, 8.699, 9.743], ["Pt", 4.523, 4.088, 7.081], ["Pt", 2.262, 2.551, 9.743], ["Pt", 2.262, 7.162, 7.081], ["Pt", 4.523, 4.088, 12.405], ["Pt", 2.324, 9.823, 11.079], ["Pt", 2.324, 2.369, 6.775], ["Pt", 4.46, 8.881, 12.71], ["Pt", 4.46, 1.427, 8.406], ["Pt", 2.324, 9.823, 8.406], ["Pt", 2.324, 4.683, 5.439], ["Pt", 4.46, 6.567, 14.047], ["Pt", 4.46, 6.567, 5.439], ["Pt", 4.46, 1.427, 11.079], ["Pt", 2.324, 4.683, 14.047], ["Pt", 4.46, 8.881, 6.775], ["Pt", 2.324, 2.369, 12.71], ["Pt", 0.109, 10.447, 9.743], ["Pt", 0.109, 3.214, 5.566], ["Pt", -0.109, 8.036, 13.919], ["Pt", -0.109, 0.803, 9.743], ["Pt", -0.109, 8.036, 5.566], ["Pt", 0.109, 3.214, 13.919], ["Pt", 0.0, 10.255, 12.416], ["Pt", 0.0, 0.995, 7.07], ["Pt", 0.0, 5.625, 4.397], ["Pt", 0.0, 5.625, 15.089], ["Pt", 0.0, 10.255, 7.07], ["Pt", 0.0, 0.995, 12.416], ["Pt", 4.676, 10.969, 11.081], ["Pt", 4.676, 1.794, 5.784], ["Pt", 2.109, 9.456, 13.702], ["Pt", 2.109, 0.281, 8.404], ["Pt", 4.676, 4.112, 4.445], ["Pt", 2.109, 7.138, 15.04], ["Pt", 4.676, 10.969, 8.404], ["Pt", 2.109, 0.281, 11.081], ["Pt", 2.109, 7.138, 4.445], ["Pt", 4.676, 4.112, 15.04], ["Pt", 2.109, 9.456, 5.784], ["Pt", 4.676, 1.794, 13.702]]}, "run_times": ["PBEsol relaxation of a bulk crystal, in VASP, 2 runs (1 atoms): 8 to 11 s each on 16 vCPUs (AMD EPYC).", "PBEsol bands of a bulk crystal, in VASP (1 atoms): 111 s on 16 vCPUs (AMD EPYC).", "r²SCAN relaxation of a bulk crystal, in VASP, 2 runs (1 atoms): 14 to 28 s each on 16 vCPUs (AMD EPYC).", "r²SCAN bands of a bulk crystal, in VASP (1 atoms): 319 s on 16 vCPUs (AMD EPYC).", "RPBE relaxation of a bulk crystal, in VASP, 2 runs (1 atoms): 6 to 22 s each on 16 vCPUs (AMD EPYC).", "RPBE bands of a bulk crystal, in VASP (1 atoms): 39 s on 16 vCPUs (AMD EPYC).", "PBEsol relaxation of a wire, in VASP, 3 runs (55 atoms): 741 to 4,151 s each on 32 vCPUs (AMD EPYC, Intel Xeon).", "PBEsol single point of a wire, in VASP, 2 runs (55 atoms): 1,490 to 1,745 s each on 32 vCPUs (AMD EPYC).", "PBEsol bands of a wire, in VASP (55 atoms): 6,459 s on 32 vCPUs (Intel Xeon).", "PBEsol single point of a bulk crystal, in VASP (1 atoms): 16 s on 16 vCPUs (AMD EPYC).", "r²SCAN bands of a wire, in VASP (55 atoms): 8,143 s on 32 vCPUs (AMD EPYC).", "r²SCAN single point of a bulk crystal, in VASP (1 atoms): 33 s on 16 vCPUs (Intel Xeon).", "RPBE bands of a wire, in VASP (55 atoms): 3,848 s on 32 vCPUs (AMD EPYC).", "RPBE single point of a bulk crystal, in VASP (1 atoms): 31 s on 16 vCPUs (AMD EPYC)."]}